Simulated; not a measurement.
{"fragment": "CHNH2", "formula": "CH3N", "face": "IrSi(011)", "about": "Part of a network of reactions for the thermal atomic layer deposition of IrSi on itself. The slab was cut from the crystal at rev-vdW-DF2's lattice (a = 5.556, b = 3.295, c = 6.265 Å), and is 7.4 Å thick, with its lowest 50% of atoms held and Si outermost. In rev-vdW-DF2 it had the lowest surface energy, by only 1 to 3%, of 38 endings of 9 low-index faces that aren't polar, each in its smallest cell, at chemical potentials midway between those of the film's equilibria with its two neighbouring solids. In rev-vdW-DF2's tests of this slab with Cl, CO and an adatom, a finer k-mesh than the energies' moved an energy of adsorption by up to 0.03 eV (1.6%), and more held layers by 0.07 eV (4.1%), where the percentages are of those energies' mean size.", "method": "Plane-wave PAW DFT. rev-vdW-DF2 made the structures and vibrations, from starts that learned potentials proposed, and r²SCAN+rVV10, optB88-vdW and RPBE are single points on those structures. optB88-vdW is close kin to rev-vdW-DF2, so their agreement shows little, and RPBE has no dispersion, so it binds large fragments too weakly. A star marks what is adsorbed. Each fragment is alone in its cell on a clean face, where a film that grows is crowded and rough. Energies are electronic, with no zero-point energy unless they say so. The slab is Ir48Si48, with its lowest 48 atoms held, in a cell of 1.57 nm² by 22.5 Å, with a dipole correction. Its k-mesh is 2×2 shifted for structures and 2×2 shifted for energies, which are extrapolated from a Gaussian smearing of 0.2 eV. Each energy had a search for lower electronic states. rev-vdW-DF2's also tested for a magnet, and the other methods have spin only where it found one. Free molecules and solids were relaxed in rev-vdW-DF2 too, in cells and meshes of their own, and each method has one cutoff for them and the slab. Atoms count as bonded within 1.22 times the sum of their covalent radii plus 0.1 Å, and hollows of different stacking aren't told apart. Wavenumbers are with the slab held still, so by the reduced mass the stretch of a bond to one of its atoms is too low, by up to about half where that atom is much the lighter.", "search": "The learned potential PET-MAD relaxed 40 starts, which were made by docking it at random sites. It then tried 16 changes to the lowest. Another learned potential relaxed 96 more starts. DFT relaxed 5 of the proposed structures.", "known_errors": ["Against 9 binding energies of H, O and small molecules on Ru, Rh and Ir, derived from measurements, the mean absolute error was 0.33 eV (29% of the mean size) in rev-vdW-DF2, 0.49 (43%) in r²SCAN+rVV10, 0.33 (29%) in optB88-vdW and 0.29 (25%) in RPBE. In rev-vdW-DF2, all of them were too strong. RPBE's error is mostly that of NH₃ and two alkanes, which it binds too weakly or not at all. In rev-vdW-DF2, 7 differences between them of over 0.2 eV (0.61 on average) were 25% off, and 100% had the right sign. So rev-vdW-DF2 missed our pass mark (0.2 eV and 25%, with differences under 50% off and 85% right in sign). Trends between faces are barely tested. No measured case had a halogen, a precursor or a large ligand, or was on Mo or a compound.", "A random 75 early fragments were searched again, about three times as hard and from another seed. In rev-vdW-DF2 that found a state over 0.1 eV lower (3% of a mean formation energy) in 6 of them, by at most 0.8 eV. The larger ones among them had had about 50 to 65 starts on PET-MAD, where later ones have 112."], "formation_energy_eV": {"reaction": "CH4(g) + NH3(g) → CHNH2* + 2 H2(g)", "rev-vdW-DF2": 0.85, "r²SCAN+rVV10": 0.81, "optB88-vdW": 0.94, "RPBE": 1.66, "range": "0.85 eV, 80% of their mean size (0.13 eV without RPBE)", "signs": "agree"}, "in_rev-vdW-DF2": {"bonded": "C to 1 Ir and 1 Si; N to 1 Si", "bonds_to_the_slab_Å": {"C1–Si(s)": [1.89], "C1–Ir(s)": [2.17], "N3–Si(s)": [1.99]}, "own_bonds_Å": {"C1–H2": 1.1, "C1–N3": 1.52, "N3–H4": 1.03, "N3–H5": 1.03}, "bader_charge_e": -0.87, "bader_charges_e": {"C1": -0.53, "H2": 0.04, "N3": -1.16, "H4": 0.39, "H5": 0.39}, "work_function_eV": {"clean": 4.95, "with_it": 4.34}, "d_band_centre_of_the_bonded_atoms_when_clean_eV": -2.08, "largest_move_of_a_slab_atom_Å": 0.22, "wavenumbers_cm-1": "157 270 374 465 586 670 817 880 1059 1109 1246 1535 3018 3287 3365", "poses_and_their_eV_above_it_on_the_structures_mesh": [["C to 1 Ir and 1 Si; N to 1 Si", 0.0], ["C to 2 Ir; N to 1 Si", 0.0], ["C to 1 Ir and 1 Si; N to 1 Si", 0.03], ["C to 1 Si", 0.18], ["C to 2 Ir and 1 Si; N to 1 Si", 0.41]], "structure_Å": "C1 0.00 0.00 1.13; H2 -0.85 0.38 1.71; N3 1.31 0.48 1.74; H4 1.14 1.34 2.28; H5 1.74 -0.21 2.37; Ir(s) 0.08 0.58 -0.95; Si(s) -0.08 -1.63 0.18; Si(s) 2.31 0.86 0.06"}, "run_times": ["a search for a fragment's poses with the learned potential PET-MAD (101 atoms): 148 s on 16 vCPUs (AMD EPYC).", "relaxations with a learned potential, and not DFT (101 atoms): 14 s on one shared H100.", "rev-vdW-DF2 relaxation of a slab, 6 runs (96 to 101 atoms): 55 to 211 s each on 16 vCPUs (AMD EPYC, Intel Xeon).", "rev-vdW-DF2 single point on a slab, with a search for lower electronic states, 4 runs (96 to 101 atoms): 24 to 905 s each on 16 vCPUs (AMD EPYC, Intel Xeon).", "r²SCAN+rVV10 single point on a slab, with a search for lower electronic states, 2 runs (96 to 101 atoms): 126 to 204 s each on 16 vCPUs (AMD EPYC, Intel Xeon).", "optB88-vdW single point on a slab, with a search for lower electronic states, 2 runs (96 to 101 atoms): 24 to 37 s each on 16 vCPUs (AMD EPYC).", "RPBE single point on a slab, with a search for lower electronic states, 2 runs (96 to 101 atoms): 22 to 25 s each on 16 vCPUs (AMD EPYC).", "rev-vdW-DF2 force constants of an adsorbate by finite differences in the DFT code (101 atoms): 1,044 s on 16 vCPUs (Intel Xeon)."]}